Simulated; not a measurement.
{"material": "amorphous SiO₂/largely crystalline HfO₂ with an oxide layer of 75% Gd and 25% Li", "family": "dipole layers between amorphous silica and largely crystalline hafnia", "design": {"dopant": "Gd", "codopant": "Li", "share": 25}, "added_cations_1e14_per_cm2": {"Gd": 5.44, "Li": 1.81}, "method": "Learned potentials made this structure. NEP89 quenched the two films, and PET-MAD relaxed them, and then, with every mass set to 25 u, melted the middle of the stack at 5000 K, held it at 3200 K for 4.5 ps, cooled it to 1400 K in 9 ps and then to 100 K, and relaxed it. r²SCAN in VASP at 420 eV (PAW, Γ point, dipole correction) then relaxed it for up to 12 steps, towards 0.12 eV/Å. Atoms tagged 0 stayed where the potentials put them, and those tagged 2 moved as one body. A threshold shift is the vacuum step of a blank, which is the same stack with a layer of HfO₂, less this stack's. The learned potential is poor for open 4f shells, so it melted Y in place of Gd, and only the DFT relaxation tells the two apart. There Gd is trivalent, with its 4f electrons held in the core, so their levels are left out of the gap. Our DFT code has no PAW file of Eu, Gd or Yb with 4f in the core, so VASP calculated these cells. The undoped ones are our DFT code's.", "check_against_measurements": "This method missed its check: for six elements, differences between mean shifts were 0.32 V off, where 0.25 was allowed and predicting no change gives 0.44. That supports a large change's direction, and not its size. The other quantities are unchecked. Measured with Gd alone, in other stacks: about −0.35 V from a cap of unknown dose, though +0.11 V without the gate's silicon overlayer (Caraveo-Frescas et al., Applied Physics Letters, 2012). No measured shift was compared for Li.", "limits": "There is no silicon channel, gate metal or fixed charge, and the layer was put at the interface by hand. The potentials have no explicit long-range electrostatics. PET-MAD's energies favour large dipoles more than r²SCAN's do, so it probably exaggerates differences between layers. The slab's free faces can set its gap. The melt's height is fixed by an assumed volume for each oxide, which the added thickness mostly repeats.", "note": "This is one small glass. Its step scatters from glass to glass by 0.6 to 1.2 V, depending on the layer, so only the mean of many is a prediction. A state's shares are of its weight inside VASP's PAW spheres, and another division would give other shares.", "zero_of_the_shifts": "The blank only adds HfO₂ to HfO₂, which should shift nothing, yet its vacuum step lies 0.26 ± 0.05 V from that of the stack with no layer, for an unknown cause. So the zero of these shifts is unsure by about that much, and those from the blank were mostly more negative than the measured ones.", "threshold_shift_of_all_cells_V": {"mean": -0.629, "standard_error": 0.085, "cells": 126, "mean_from_the_stack_with_no_layer": -0.366}, "r2SCAN": {"vacuum_step_hafnia_less_silica_eV": -0.386, "slab_gap_eV": 4.418, "highest_filled_state_shares": {"O": 0.93, "Si": 0.0, "Hf": 0.02, "Gd": 0.03, "Li": 0.01}, "lowest_empty_state_shares": {"O": 0.12, "Si": 0.0, "Hf": 0.76, "Gd": 0.11, "Li": 0.0}, "threshold_shift_V": -0.068, "largest_force_left_eV_per_angstrom": 0.445, "dopants": {"Gd": {"effective_coordination_number": 5.41, "oxygen_bond_angstrom": 2.283, "share_of_its_oxygens_on_Si": 0.36, "share_of_its_oxygens_on_Hf": 0.68}, "Li": {"effective_coordination_number": 3.92, "oxygen_bond_angstrom": 1.984, "share_of_its_oxygens_on_Si": 0.78, "share_of_its_oxygens_on_Hf": 0.33}}, "Si_O_Si_bridges": 44, "oxygens_on_one_Si": 9, "O_O_bonds": 0}, "structure_from_the_learned_potentials": {"cell_angstrom": [10.5, 10.5, 29.0], "elements": "O O Si Si Si O O O Si O O Si O O Si O Si O Si Si O O O O O Si O Si O O O O Si O Si Si O O Si O O O O Si O O O O O O Si O O Si O O O O O O Si O Si O Si Si O O O Si Si O O O O O O O Hf O O Hf O Hf O Hf Hf O Hf O Hf Hf O O Hf O O O Hf O O O O O O Hf O O Hf O O Hf O O Hf O Hf O Hf O Hf Hf Hf O Hf O Hf O O O Hf O O O O O O O O O Hf O O Hf Gd O Gd O O Li Gd Li O O Gd Gd O O Gd O O O", "tags": "111000111001100110111010000111100000001000100111101011110011111010111000221111211121221112211211222122211221112111112111122122111212121122111112111111111111111111", "positions_angstrom": [[4.728, 8.804, 10.345], [7.18, 2.859, 12.373], [0.574, 6.557, 11.255], [5.177, 0.056, 7.04], [10.236, 8.836, 7.426], [8.065, 0.122, 8.739], [5.332, 4.622, 13.215], [0.758, 0.038, 12.419], [5.678, 3.306, 12.259], [1.141, 4.42, 7.82], [4.697, 5.555, 5.859], [1.536, 5.29, 13.899], [6.299, 0.026, 11.257], [2.021, 5.082, 5.455], [1.091, 3.98, 6.253], [0.432, 8.099, 11.75], [7.47, 9.683, 12.036], [6.965, 6.523, 7.003], [9.319, 10.376, 9.752], [4.708, 4.761, 9.602], [1.164, 6.229, 9.745], [5.476, 10.496, 8.603], [7.959, 6.9, 9.358], [4.266, 1.364, 6.641], [8.49, 2.088, 7.01], [3.159, 6.142, 5.985], [2.283, 10.496, 5.669], [5.159, 10.325, 10.149], [1.228, 5.519, 12.342], [1.827, 1.948, 10.866], [4.7, 6.28, 10.12], [9.384, 10.019, 6.63], [2.674, 8.983, 6.183], [4.204, 9.258, 6.761], [2.622, 1.268, 6.653], [8.585, 3.684, 6.666], [8.774, 4.814, 7.847], [2.877, 6.382, 7.572], [2.424, 0.796, 9.822], [6.706, 0.15, 6.434], [2.934, 7.616, 5.301], [1.292, 8.655, 7.015], [10.201, 1.187, 10.098], [8.154, 0.487, 7.161], [1.854, 2.555, 6.075], [8.811, 10.087, 11.241], [3.138, 4.443, 9.345], [2.178, 1.464, 15.521], [5.148, 3.668, 10.719], [9.471, 7.399, 7.233], [6.078, 6.042, 12.897], [7.084, 4.106, 6.076], [6.95, 5.684, 11.556], [0.412, 1.421, 11.591], [3.992, 0.963, 10.279], [7.488, 8.084, 11.74], [10.009, 3.853, 5.82], [5.543, 4.683, 8.223], [2.707, 7.659, 11.412], [9.49, 6.155, 11.28], [8.029, 6.739, 10.966], [4.931, 7.175, 12.549], [1.742, 9.105, 11.853], [2.164, 1.002, 8.213], [4.245, 7.479, 11.085], [2.068, 5.464, 8.636], [10.194, 2.337, 12.67], [2.027, 9.844, 10.369], [4.582, 2.25, 12.825], [8.352, 6.4, 7.865], [6.032, 5.204, 6.749], [10.206, 9.215, 9.006], [9.418, 3.363, 22.054], [1.913, 10.224, 21.435], [9.874, 1.723, 19.894], [10.246, 3.558, 17.857], [4.888, 1.717, 16.896], [4.53, 4.384, 16.264], [3.355, 8.624, 21.884], [7.626, 6.864, 18.523], [7.751, 4.611, 20.12], [1.035, 7.084, 16.061], [9.997, 8.707, 23.699], [5.968, 3.782, 20.703], [1.943, 1.629, 23.36], [3.124, 1.587, 21.697], [6.457, 10.456, 16.148], [5.078, 5.77, 20.787], [6.302, 3.438, 16.79], [4.172, 3.406, 21.85], [8.73, 1.444, 21.849], [0.716, 0.028, 19.691], [7.633, 4.999, 16.51], [6.854, 4.78, 22.594], [5.966, 10.449, 20.722], [5.237, 9.318, 19.075], [9.809, 7.057, 21.813], [7.256, 7.77, 23.625], [5.98, 6.644, 22.674], [10.243, 0.038, 17.92], [9.924, 10.199, 21.559], [1.548, 3.579, 21.561], [2.024, 8.675, 23.514], [6.922, 1.984, 21.021], [4.779, 6.867, 18.11], [0.67, 6.95, 23.274], [1.767, 6.839, 21.575], [1.999, 1.792, 19.916], [6.085, 7.467, 19.654], [2.534, 5.035, 19.79], [1.936, 5.054, 23.583], [3.514, 1.58, 18.311], [2.386, 3.331, 17.837], [10.287, 8.279, 15.129], [9.078, 1.69, 17.787], [2.186, 8.723, 16.301], [8.763, 5.267, 21.815], [4.786, 9.522, 16.412], [1.024, 3.57, 19.503], [7.598, 8.819, 16.258], [1.2, 6.9, 19.586], [3.067, 5.2, 21.875], [0.555, 3.412, 23.254], [5.194, 3.885, 18.771], [8.426, 8.567, 22.22], [9.939, 1.447, 23.542], [3.625, 8.662, 17.82], [10.318, 5.267, 19.881], [4.591, 1.428, 19.97], [7.423, 10.36, 22.218], [3.784, 5.124, 17.992], [9.96, 5.238, 23.595], [0.163, 8.556, 19.479], [5.44, 8.415, 21.437], [7.458, 6.914, 21.252], [2.177, 6.567, 17.777], [3.985, 6.79, 22.935], [4.351, 0.048, 22.122], [2.536, 10.356, 18.429], [7.586, 9.14, 20.056], [8.655, 5.093, 18.31], [2.939, 8.112, 19.897], [6.75, 2.031, 15.358], [0.731, 10.297, 23.148], [8.722, 8.835, 18.2], [9.934, 6.63, 17.377], [8.353, 1.809, 13.735], [6.931, 6.564, 14.101], [0.246, 5.278, 14.978], [3.515, 2.569, 11.312], [1.239, 10.078, 14.79], [3.493, 7.748, 13.775], [7.525, 10.232, 13.563], [2.213, 3.857, 14.21], [3.91, 2.621, 14.811], [8.38, 6.958, 15.477], [2.546, 9.254, 13.298], [2.378, 6.495, 14.588], [0.801, 3.14, 15.856], [9.586, 1.811, 15.796], [7.694, 3.108, 18.167], [7.504, 0.424, 17.777]]}, "structure_after_r2SCAN": {"cell_angstrom": [10.5, 10.5, 29.0], "elements": "O O Si Si Si O O O Si O O Si O O Si O Si O Si Si O O O O O Si O Si O O O O Si O Si Si O O Si O O O O Si O O O O O O Si O O Si O O O O O O Si O Si O Si Si O O O Si Si O O O O O O O Hf O O Hf O Hf O Hf Hf O Hf O Hf Hf O O Hf O O O Hf O O O O O O Hf O O Hf O O Hf O O Hf O Hf O Hf O Hf Hf Hf O Hf O Hf O O O Hf O O O O O O O O O Hf O O Hf Gd O Gd O O Li Gd Li O O Gd Gd O O Gd O O O", "tags": "111000111001100110111010000111100000001000100111101011110011111010111000221111211121221112211211222122211221112111112111122122111212121122111112111111111111111111", "positions_angstrom": [[4.725, 8.656, 10.228], [7.42, 2.776, 12.001], [0.663, 6.575, 11.157], [5.177, 0.056, 7.04], [10.236, 8.836, 7.426], [8.065, 0.122, 8.739], [5.394, 4.416, 12.968], [0.708, 0.078, 12.435], [5.88, 3.136, 12.013], [1.141, 4.42, 7.82], [4.697, 5.555, 5.859], [1.935, 5.217, 13.508], [6.264, -0.187, 11.252], [2.021, 5.082, 5.455], [1.091, 3.98, 6.253], [0.44, 8.071, 11.8], [7.439, 9.481, 11.997], [6.965, 6.523, 7.003], [9.319, 10.383, 9.779], [4.683, 4.677, 9.575], [1.123, 6.339, 9.604], [5.476, 10.496, 8.603], [8.021, 6.886, 9.357], [4.266, 1.364, 6.641], [8.49, 2.088, 7.01], [3.159, 6.142, 5.985], [2.283, 10.496, 5.669], [5.141, 10.187, 10.119], [1.457, 5.433, 12.004], [1.906, 1.943, 10.806], [4.659, 6.141, 10.208], [9.384, 10.019, 6.63], [2.674, 8.983, 6.183], [4.204, 9.258, 6.761], [2.622, 1.268, 6.653], [8.585, 3.684, 6.666], [8.774, 4.814, 7.847], [2.877, 6.382, 7.572], [2.443, 0.743, 9.797], [6.706, 0.15, 6.434], [2.934, 7.616, 5.301], [1.292, 8.655, 7.015], [10.163, 1.218, 10.19], [8.154, 0.487, 7.161], [1.854, 2.555, 6.075], [8.746, 10.115, 11.283], [3.102, 4.41, 9.339], [2.492, 1.404, 15.342], [5.192, 3.482, 10.54], [9.471, 7.399, 7.233], [6.086, 5.886, 12.79], [7.084, 4.106, 6.076], [6.998, 5.561, 11.447], [0.544, 1.484, 11.599], [3.989, 0.817, 10.309], [7.61, 7.924, 11.723], [10.009, 3.853, 5.82], [5.543, 4.683, 8.223], [2.681, 7.649, 11.332], [9.587, 6.074, 11.292], [8.114, 6.596, 10.93], [5.006, 7.114, 12.515], [1.749, 9.103, 11.855], [2.164, 1.002, 8.213], [4.228, 7.402, 11.095], [2.068, 5.464, 8.636], [10.524, 2.531, 12.716], [1.941, 9.836, 10.357], [4.918, 1.986, 12.626], [8.352, 6.4, 7.865], [6.032, 5.204, 6.749], [10.206, 9.215, 9.006], [9.99, 3.009, 21.499], [2.484, 9.869, 20.88], [10.297, 1.222, 19.344], [10.854, 3.128, 17.303], [5.408, 1.41, 16.452], [5.175, 4.164, 15.877], [3.926, 8.27, 21.329], [8.29, 6.464, 17.935], [8.32, 4.252, 19.609], [1.545, 6.819, 15.773], [10.568, 8.353, 23.144], [6.554, 3.439, 20.246], [2.515, 1.274, 22.805], [3.696, 1.233, 21.142], [6.889, 9.982, 15.606], [5.64, 5.41, 20.259], [6.861, 3.098, 16.414], [4.744, 3.051, 21.295], [9.301, 1.09, 21.294], [1.266, -0.337, 19.172], [8.37, 4.519, 16.029], [7.425, 4.425, 22.04], [6.519, 10.113, 20.185], [5.815, 9.014, 18.524], [10.381, 6.703, 21.258], [7.827, 7.416, 23.07], [6.552, 6.289, 22.119], [10.952, -0.274, 17.294], [10.495, 9.844, 21.004], [2.119, 3.225, 21.006], [2.596, 8.321, 22.959], [7.461, 1.622, 20.498], [5.445, 6.574, 17.641], [1.241, 6.596, 22.719], [2.338, 6.485, 21.02], [2.474, 1.442, 19.37], [6.756, 7.178, 19.102], [3.068, 4.774, 19.279], [2.507, 4.7, 23.028], [3.97, 1.237, 17.779], [3.103, 3.114, 17.432], [10.546, 8.072, 15.367], [9.617, 1.276, 17.295], [2.681, 8.456, 15.874], [9.334, 4.913, 21.26], [5.186, 9.104, 15.824], [1.66, 3.253, 18.939], [7.877, 8.31, 15.84], [1.692, 6.527, 19.037], [3.638, 4.846, 21.32], [1.126, 3.058, 22.7], [5.852, 3.584, 18.318], [8.997, 8.212, 21.665], [10.51, 1.092, 22.987], [4.161, 8.277, 17.392], [10.869, 4.811, 19.476], [5.085, 1.076, 19.435], [7.994, 10.006, 21.663], [4.445, 4.843, 17.622], [10.531, 4.883, 23.04], [0.749, 8.233, 18.949], [6.011, 8.061, 20.882], [8.035, 6.563, 20.704], [2.908, 6.376, 17.297], [4.556, 6.436, 22.38], [4.922, -0.307, 21.567], [3.096, 9.986, 17.948], [8.161, 8.778, 19.474], [9.298, 4.674, 17.895], [3.492, 7.774, 19.392], [7.247, 1.836, 14.937], [1.302, 9.942, 22.593], [9.354, 8.489, 17.535], [10.819, 6.104, 17.293], [8.553, 1.497, 13.277], [6.973, 6.275, 14.021], [0.605, 5.248, 14.551], [3.62, 2.433, 11.344], [1.337, 10.01, 14.938], [3.813, 8.135, 14.163], [7.437, 9.94, 13.546], [2.565, 3.745, 13.73], [4.253, 2.541, 14.595], [8.767, 6.466, 15.031], [2.616, 9.301, 13.217], [2.81, 6.376, 14.194], [0.864, 2.914, 15.018], [10.001, 1.23, 15.237], [8.293, 2.707, 17.721], [8.126, 0.003, 17.145]]}, "run_times": ["melt and quench of 2 cells with the learned potential PET-MAD, 64 runs (162 atoms): 2,185 to 7,418 s each on 4 vCPUs (AMD EPYC, Intel Xeon).", "r²SCAN relaxation in VASP, 126 runs (162 atoms): 1,263 to 5,955 s each on 16 vCPUs (AMD EPYC, Intel Xeon).", "HSE06 single point in VASP, 4 runs (162 atoms): 1,555 to 2,656 s each on 16 vCPUs (AMD EPYC)."]}